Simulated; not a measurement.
{"formula": "V6Mn5Ru", "space_group": "Immm", "property": "plasma frequency and Fermi velocity", "method": {"name": "r²SCAN", "program": "The DFT code and BoltzTraP2 26.3.1", "known_error": "In our tests on 28 metals, its plasma frequencies missed the measured ones by 13% in the median and were mostly too high, most of all in the magnets Fe and FeSn, at 1.7 and 2.6 times the measured."}, "notes": ["BoltzTraP2 interpolated the bands from 578 irreducible k-points. The sums over the Fermi surface are at 300 K, without spin–orbit coupling. The plasma frequency is Drude's, unscreened. All electrons are taken to have one mean free path λ, which isn't calculated. Correlations that make electrons heavier are left out.", "These are the figures of the magnetic order that is given, and can change much with that order.", "The remaining notes are on the crystal's structure and ground state.", "r²SCAN can give a metal moments that are too large, or that the real one lacks, and can choose the wrong order.", "r²SCAN's large moments on V made several metals' volumes over 5% too large in our tests."], "caution": "The crystal's structure or ground state is in some doubt; see the notes after the results.", "structure": {"cell": {"a": 4.232, "b": 5.979, "c": 12.696}, "sites": [["V", "4g", 0, 0.249, 0], ["V", "8l", 0, 0.2503, 0.3334], ["Mn", "2b", 0, 0.5, 0.5], ["Mn", "4i", 0, 0, 0.1668], ["Mn", "4j", 0.5, 0, 0.3324], ["Ru", "2c", 0.5, 0.5, 0]], "relaxed_in": "r²SCAN", "starting_structure": "a calculated one from the Alexandria database"}, "values": {"plasma_frequency_eV": 3.89, "rms_fermi_velocity_1e5_m_per_s": 4.06, "resistivity_times_mean_free_path_1e-16_ohm_m2": 14.7, "lowest_plasma_frequency_eV": 3.61, "highest_plasma_frequency_eV": 4.05, "resistivity_times_mean_free_path_along_best_axis_1e-16_ohm_m2": 13.7, "resistivity_times_mean_free_path_along_worst_axis_1e-16_ohm_m2": 15.8, "spin_polarisation_of_current_percent": 58}, "ground_state": {"method": "r²SCAN", "program": "dft", "energy_above_hull_meV_per_atom": 2, "magnetic_order": "ferrimagnetic"}, "notes_on_the_results": {"notes": ["The plasma frequency is 4.05 eV along a, 3.97 along c and 3.61 along b, with a root mean square of 3.89.", "The resistivity times λ is 13.7 × 10⁻¹⁶ Ω m² along a, 14.7 along c and 15.8 along b, with a harmonic mean of 14.7.", "The mean plasma frequency is 3.45 eV for the majority spin and 1.79 eV for the minority spin, which add in squares. In these sums the two spins have 0.29 and 0.18 states per eV and atom, with root-mean-square velocities of 4.58 and 3.02 × 10⁵ m/s. With one relaxation time, the current's spin polarisation is 58%, in favour of the majority spin.", "The remaining notes are on the crystal's structure and ground state.", "The ground state leaves out spin–orbit coupling, which is strong on Ru, and can change or remove the moments, and with them the order and any gap."]}, "run_times": {"this_property": ["r²SCAN single point with band energies, 6 runs (12 atoms, 540 k-points, spin-polarised): from 24 s (bands at 93 k-points) to 47 s (bands at 320 k-points) on 16 vCPUs (AMD EPYC), summing to 3.8 min.", "BoltzTraP2, band interpolation and Boltzmann transport, 3 runs (12 atoms): from 8 s (17 bands, 93 irreducible k-points) to 9 s (18 bands, 221 irreducible k-points) on 4 vCPUs (Intel Xeon), summing to 25 s.", "Together these used 62 vCPU-minutes."]}}